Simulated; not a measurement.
{"material": "β-In₀.₂₅Ga₁.₇₅O₃/β-AlIn₀.₅Ga₀.₅O₃ on β-In₀.₂₅Ga₁.₇₅O₃(010)", "family": "junctions of β-Ga₂O₃'s alloys", "design": {"substrate": "beta-In0.25Ga1.75O3", "face": "010", "first": "beta-In0.25Ga1.75O3", "second": "beta-AlIn0.5Ga0.5O3"}, "junction": "β-In₀.₂₅Ga₁.₇₅O₃/β-AlIn₀.₅Ga₀.₅O₃ on β-In₀.₂₅Ga₁.₇₅O₃(010)", "structure": "β-gallia", "substrate": "β-In₀.₂₅Ga₁.₇₅O₃", "face": "(010)", "method": {"program": "dft", "version": "0.2.0 for most permittivities and relaxations of superlattices", "settings": "PAW at 520 eV. Each layer is relaxed in r²SCAN as a strained bulk crystal. Its band edges are those of a dielectric-dependent hybrid, which is PBE0 with its share of exact exchange set once to the inverse of the layer's electronic permittivity in r²SCAN. r²SCAN adds the shifts from a finer k-mesh and from spin–orbit coupling. The potentials at the atoms of an r²SCAN superlattice line up the two layers, whose middles are held while the interfaces relax, and the barriers are the mean of its two interfaces'."}, "check_against_measurements": {"summary": "The barrier for electrons was compared with 10 measured junctions of β-(Al,Ga)₂O₃ on β-Ga₂O₃ (Bhuiyan et al., 2020, 2021 and 2023; Wakabayashi et al., 2018), each a valence offset from photoemission plus measured gaps, with up to 52% Al, which was rounded to eighths. Its mean error was 0.07 eV in a value and 0.12 eV in a change between two junctions, but nine of the ten come from one laboratory and are uncertain by 0.15 to 0.2 eV, and four are on (100), which isn't offered here since its calculated value depends by up to 0.2 eV on where the alloy's cell is cut. The barrier for holes, on which the type of alignment rests, failed its check, and the face's effect, alloys with In or more Al, other substrates and the gaps are unchecked.", "properties": {"barrier for electrons": {"bar": "met", "least_change_taken_as_resolved": "0.2 eV"}}, "failed": {"barrier for holes": "an error in a change of 0.133 eV, against a bar of 0.06 and 0.125 for predicting no change"}}, "warnings": "An alloy is one small ordered cell, the interfaces are undoped, and the atoms don't vibrate. Whether a layer could be grown, or would relax its strain, separate or take another structure, is untested.", "definitions": "The barrier for electrons is the second layer's conduction edge less the first's, and that for holes is the first's valence edge less the second's. Of the four methods, the last is the result, and the only one that the check against measurements speaks of. The substrate only sets the lattice in the plane. Strain is positive under tension, against a lattice that in an alloy is interpolated linearly between calculated ones.", "barriers_from_the_first_layer_into_the_second_eV": {"r²SCAN": {"electrons": 0.295, "holes": -0.183}, "HSE06": {"electrons": 0.217, "holes": -0.165}, "dielectric-dependent hybrid": {"electrons": 0.312, "holes": 0.026}, "that hybrid with spin–orbit coupling": {"electrons": 0.312, "holes": 0.026}}, "calculated_alignment": "between straddling and staggered, as one barrier is under 0.1 eV", "layers": [{"material": "β-In₀.₂₅Ga₁.₇₅O₃", "is_an_ordered_model_of_an_alloy": true, "strains_along_the_cell_vectors_in_the_plane_percent": [0.0, 0.0], "principal_strains_in_the_plane_percent": [0.0, 0.0], "strain_along_the_growth_percent": 0.03, "mean_bonds_A": {"In–O": 2.141, "Ga–O": 2.011, "Ga–O in tetrahedra": 1.848}, "electronic_permittivity_r2scan": 3.82, "share_of_exact_exchange": 0.262, "orbitals_of_the_edges_r2scan": {"valence": {"O 2p": 0.984, "Ga 3d": 0.011}, "conduction": {"O 2s": 0.308, "O 2p": 0.015, "In 5s": 0.106, "Ga 4s": 0.559, "Ga 4p": 0.011}}, "gap_eV": {"r²SCAN": 2.782, "HSE06": 3.912, "dielectric-dependent hybrid": 4.746, "that hybrid with spin–orbit coupling": 4.747}, "structure_before_relaxing_A": {"symbols": ["O", "O", "O", "O", "O", "O", "O", "O", "O", "O", "O", "O", "In", "Ga", "Ga", "Ga", "Ga", "Ga", "Ga", "Ga"], "cell": [[5.861, 0.0, 0.0], [-2.865968, 12.101253, 0.0], [0.0, 0.0, 3.086]], "positions": [[0.171825, 1.996707, 0.0], [2.803931, 2.093517, 0.0], [0.084757, 6.002222, 0.0], [2.910275, 6.099032, 0.0], [0.191102, 10.007736, 0.0], [2.823207, 10.104546, 0.0], [4.343259, 0.048405, 1.543], [1.624086, 3.95711, 1.543], [4.256191, 4.05392, 1.543], [-1.261159, 8.047333, 1.543], [1.370947, 8.144143, 1.543], [-1.348227, 12.052848, 1.543], [3.046217, 4.114426, 0.0], [-0.051185, 7.986827, 0.0], [1.381799, 1.9362, 1.543], [1.613233, 10.165053, 1.543], [4.401558, 1.089113, 0.0], [-1.406526, 11.01214, 0.0], [0.026458, 4.961514, 1.543], [2.968574, 7.139739, 1.543]]}, "structure_after_relaxing_A": {"symbols": ["O", "O", "O", "O", "O", "O", "O", "O", "O", "O", "O", "O", "In", "Ga", "Ga", "Ga", "Ga", "Ga", "Ga", "Ga"], "cell": [[5.861, 0.0, 0.0], [-2.865968, 12.101253, 0.0], [0.0, 0.0, 3.086981]], "positions": [[0.136097, 1.854593, 0.0], [2.745886, 1.959608, 0.0], [0.1395, 6.067991, 0.0], [2.956919, 6.281229, 0.0], [0.186594, 10.015025, 0.0], [2.810455, 10.108569, 0.0], [4.326819, 0.004316, 1.54349], [1.513977, 3.885846, 1.54349], [4.414574, 4.054143, 1.54349], [-1.205242, 8.082825, 1.54349], [1.381438, 8.207431, 1.54349], [-1.386282, 11.984936, 1.54349], [3.024133, 4.14363, 0.0], [-0.011925, 8.022356, 0.0], [1.319384, 1.822645, 1.54349], [1.597009, 10.188692, 1.54349], [4.357974, 1.011979, 0.0], [-1.42324, 10.978329, 0.0], [0.061855, 5.051211, 1.54349], [3.004398, 7.287177, 1.54349]]}}, {"material": "β-AlIn₀.₅Ga₀.₅O₃", "is_an_ordered_model_of_an_alloy": true, "strains_along_the_cell_vectors_in_the_plane_percent": [0.72, 0.33], "principal_strains_in_the_plane_percent": [0.07, 0.84], "strain_along_the_growth_percent": 0.11, "mean_bonds_A": {"In–O": 2.141, "Al–O": 1.983, "Al–O in tetrahedra": 1.796, "Ga–O in tetrahedra": 1.837}, "electronic_permittivity_r2scan": 3.45, "share_of_exact_exchange": 0.29, "orbitals_of_the_edges_r2scan": {"valence": {"O 2p": 0.969, "Al 3p": 0.019}, "conduction": {"O 2s": 0.263, "O 2p": 0.128, "In 5s": 0.241, "In 5p": 0.02, "Al 3s": 0.106, "Al 3p": 0.01, "Ga 4s": 0.23}}, "gap_eV": {"r²SCAN": 2.894, "HSE06": 3.964, "dielectric-dependent hybrid": 5.084, "that hybrid with spin–orbit coupling": 5.085}, "structure_before_relaxing_A": {"symbols": ["O", "O", "O", "O", "O", "O", "O", "O", "O", "O", "O", "O", "In", "In", "Al", "Al", "Al", "Al", "Ga", "Ga"], "cell": [[5.861, 0.0, 0.0], [-2.865968, 12.101253, 0.0], [0.0, 0.0, 3.059729]], "positions": [[0.171825, 1.996707, 0.0], [2.803931, 2.093517, 0.0], [0.084757, 6.002222, 0.0], [2.910275, 6.099032, 0.0], [0.191102, 10.007736, 0.0], [2.823207, 10.104546, 0.0], [4.343259, 0.048405, 1.529864], [1.624086, 3.95711, 1.529864], [4.256191, 4.05392, 1.529864], [-1.261159, 8.047333, 1.529864], [1.370947, 8.144143, 1.529864], [-1.348227, 12.052848, 1.529864], [3.046217, 4.114426, 0.0], [-0.051185, 7.986827, 0.0], [1.381799, 1.9362, 1.529864], [1.613233, 10.165053, 1.529864], [4.401558, 1.089113, 0.0], [-1.406526, 11.01214, 0.0], [0.026458, 4.961514, 1.529864], [2.968574, 7.139739, 1.529864]]}, "structure_after_relaxing_A": {"symbols": ["O", "O", "O", "O", "O", "O", "O", "O", "O", "O", "O", "O", "In", "In", "Al", "Al", "Al", "Al", "Ga", "Ga"], "cell": [[5.861, 0.0, 0.0], [-2.865968, 12.101253, 0.0], [0.0, 0.0, 3.071318]], "positions": [[0.169333, 1.744121, 0.0], [2.765655, 1.854944, 0.0], [0.116933, 5.896835, 0.0], [2.878099, 6.204418, -0.0], [0.229377, 10.246309, 0.0], [2.825699, 10.357132, 0.0], [4.36125, 0.115093, 1.535659], [1.471084, 3.703229, 1.535659], [4.356092, 3.936703, 1.535659], [-1.36106, 8.16455, 1.535659], [1.523949, 8.398024, 1.535659], [-1.366217, 11.98616, 1.535659], [2.966819, 4.030869, 0.0], [0.028214, 8.070384, 0.0], [1.320625, 1.725889, 1.535659], [1.674407, 10.375364, 1.535659], [4.38884, 1.01292, 0.0], [-1.393808, 11.088333, 0.0], [0.030703, 4.873012, 1.535659], [2.964329, 7.228241, 1.535659]]}}], "superlattice": {"thicknesses_A": {"β-AlIn₀.₅Ga₀.₅O₃": 10.7, "β-In₀.₂₅Ga₁.₇₅O₃": 10.8}, "atoms_held": [2, 5, 9, 12, 16, 19, 22, 25, 29, 32, 36, 39, 44, 47, 50, 53, 58, 61, 64, 67, 71, 74, 78, 81, 85, 88, 93, 96, 100, 103, 107, 110, 113, 116, 121, 124, 127, 130, 135, 138], "structure_before_relaxing_A": {"symbols": ["O", "O", "O", "O", "O", "O", "O", "O", "O", "O", "O", "O", "O", "O", "O", "O", "O", "O", "O", "O", "O", "O", "O", "O", "O", "O", "O", "O", "O", "O", "O", "O", "O", "O", "O", "O", "O", "O", "O", "O", "O", "O", "In", "In", "In", "In", "In", "In", "In", "Al", "Al", "Al", "Al", "Al", "Al", "Al", "Al", "Al", "Al", "Al", "Al", "Al", "Al", "Ga", "Ga", "Ga", "Ga", "Ga", "Ga", "Ga", "O", "O", "O", "O", "O", "O", "O", "O", "O", "O", "O", "O", "O", "O", "O", "O", "O", "O", "O", "O", "O", "O", "O", "O", "O", "O", "O", "O", "O", "O", "O", "O", "O", "O", "O", "O", "O", "O", "O", "O", "O", "O", "In", "In", "In", "Ga", "Ga", "Ga", "Ga", "Ga", "Ga", "Ga", "Ga", "Ga", "Ga", "Ga", "Ga", "Ga", "Ga", "Ga", "Ga", "Ga", "Ga", "Ga", "Ga", "Ga", "Ga", "Ga", "Ga", "Ga"], "cell": [[5.861, 0.0, 0.0], [-2.865968, 12.101253, 0.0], [0.0, 0.0, 21.554046]], "positions": [[0.169333, 1.744121, 0.0], [0.169333, 1.744121, 3.071318], [0.169333, 1.744121, 6.142636], [0.169333, 1.744121, 9.213954], [2.765655, 1.854944, 3.071318], [2.765655, 1.854944, 6.142636], [2.765655, 1.854944, 9.213954], [0.116933, 5.896835, 0.0], [0.116933, 5.896835, 3.071318], [0.116933, 5.896835, 6.142636], [0.116933, 5.896835, 9.213954], [2.878099, 6.204418, 3.071318], [2.878099, 6.204418, 6.142636], [2.878099, 6.204418, 9.213954], [0.229377, 10.246309, 0.0], [0.229377, 10.246309, 3.071318], [0.229377, 10.246309, 6.142636], [0.229377, 10.246309, 9.213954], [2.825699, 10.357132, 3.071318], [2.825699, 10.357132, 6.142636], [2.825699, 10.357132, 9.213954], [4.36125, 0.115093, 1.535659], [4.36125, 0.115093, 4.606977], [4.36125, 0.115093, 7.678295], [1.471084, 3.703229, 1.535659], [1.471084, 3.703229, 4.606977], [1.471084, 3.703229, 7.678295], [1.471084, 3.703229, 10.749613], [4.356092, 3.936703, 1.535659], [4.356092, 3.936703, 4.606977], [4.356092, 3.936703, 7.678295], [-1.36106, 8.16455, 1.535659], [-1.36106, 8.16455, 4.606977], [-1.36106, 8.16455, 7.678295], [-1.36106, 8.16455, 10.749613], [1.523949, 8.398024, 1.535659], [1.523949, 8.398024, 4.606977], [1.523949, 8.398024, 7.678295], [-1.366217, 11.98616, 1.535659], [-1.366217, 11.98616, 4.606977], [-1.366217, 11.98616, 7.678295], [-1.366217, 11.98616, 10.749613], [2.966819, 4.030869, 0.0], [2.966819, 4.030869, 3.071318], [2.966819, 4.030869, 6.142636], [2.966819, 4.030869, 9.213954], [0.028214, 8.070384, 3.071318], [0.028214, 8.070384, 6.142636], [0.028214, 8.070384, 9.213954], [1.320625, 1.725889, 1.535659], [1.320625, 1.725889, 4.606977], [1.320625, 1.725889, 7.678295], [1.674407, 10.375364, 1.535659], [1.674407, 10.375364, 4.606977], [1.674407, 10.375364, 7.678295], [1.674407, 10.375364, 10.749613], [4.38884, 1.01292, 0.0], [4.38884, 1.01292, 3.071318], [4.38884, 1.01292, 6.142636], [4.38884, 1.01292, 9.213954], [-1.393808, 11.088333, 3.071318], [-1.393808, 11.088333, 6.142636], [-1.393808, 11.088333, 9.213954], [0.030703, 4.873012, 1.535659], [0.030703, 4.873012, 4.606977], [0.030703, 4.873012, 7.678295], [2.964329, 7.228241, 1.535659], [2.964329, 7.228241, 4.606977], [2.964329, 7.228241, 7.678295], [2.964329, 7.228241, 10.749613], [0.136097, 1.854593, 12.293104], [0.136097, 1.854593, 15.380085], [0.136097, 1.854593, 18.467066], [2.745886, 1.959608, 12.293104], [2.745886, 1.959608, 15.380085], [2.745886, 1.959608, 18.467066], [2.745886, 1.959608, 0.0], [0.1395, 6.067991, 12.293104], [0.1395, 6.067991, 15.380085], [0.1395, 6.067991, 18.467066], [2.956919, 6.281229, 12.293104], [2.956919, 6.281229, 15.380085], [2.956919, 6.281229, 18.467066], [2.956919, 6.281229, 0.0], [0.186594, 10.015025, 12.293104], [0.186594, 10.015025, 15.380085], [0.186594, 10.015025, 18.467066], [2.810455, 10.108569, 12.293104], [2.810455, 10.108569, 15.380085], [2.810455, 10.108569, 18.467066], [2.810455, 10.108569, 0.0], [4.326819, 0.004316, 10.749613], [4.326819, 0.004316, 13.836594], [4.326819, 0.004316, 16.923575], [4.326819, 0.004316, 20.010556], [1.513977, 3.885846, 13.836594], [1.513977, 3.885846, 16.923575], [1.513977, 3.885846, 20.010556], [4.414574, 4.054143, 10.749613], [4.414574, 4.054143, 13.836594], [4.414574, 4.054143, 16.923575], [4.414574, 4.054143, 20.010556], [-1.205242, 8.082825, 13.836594], [-1.205242, 8.082825, 16.923575], [-1.205242, 8.082825, 20.010556], [1.381438, 8.207431, 10.749613], [1.381438, 8.207431, 13.836594], [1.381438, 8.207431, 16.923575], [1.381438, 8.207431, 20.010556], [-1.386282, 11.984936, 13.836594], [-1.386282, 11.984936, 16.923575], [-1.386282, 11.984936, 20.010556], [3.024133, 4.14363, 12.293104], [3.024133, 4.14363, 15.380085], [3.024133, 4.14363, 18.467066], [-0.011925, 8.022356, 12.293104], [-0.011925, 8.022356, 15.380085], [-0.011925, 8.022356, 18.467066], [-0.011925, 8.022356, 0.0], [1.319384, 1.822645, 10.749613], [1.319384, 1.822645, 13.836594], [1.319384, 1.822645, 16.923575], [1.319384, 1.822645, 20.010556], [1.597009, 10.188692, 13.836594], [1.597009, 10.188692, 16.923575], [1.597009, 10.188692, 20.010556], [4.357974, 1.011979, 12.293104], [4.357974, 1.011979, 15.380085], [4.357974, 1.011979, 18.467066], [-1.42324, 10.978329, 12.293104], [-1.42324, 10.978329, 15.380085], [-1.42324, 10.978329, 18.467066], [-1.42324, 10.978329, 0.0], [0.061855, 5.051211, 10.749613], [0.061855, 5.051211, 13.836594], [0.061855, 5.051211, 16.923575], [0.061855, 5.051211, 20.010556], [3.004398, 7.287177, 13.836594], [3.004398, 7.287177, 16.923575], [3.004398, 7.287177, 20.010556]]}, "structure_after_relaxing_A": {"symbols": ["O", "O", "O", "O", "O", "O", "O", "O", "O", "O", "O", "O", "O", "O", "O", "O", "O", "O", "O", "O", "O", "O", "O", "O", "O", "O", "O", "O", "O", "O", "O", "O", "O", "O", "O", "O", "O", "O", "O", "O", "O", "O", "In", "In", "In", "In", "In", "In", "In", "Al", "Al", "Al", "Al", "Al", "Al", "Al", "Al", "Al", "Al", "Al", "Al", "Al", "Al", "Ga", "Ga", "Ga", "Ga", "Ga", "Ga", "Ga", "O", "O", "O", "O", "O", "O", "O", "O", "O", "O", "O", "O", "O", "O", "O", "O", "O", "O", "O", "O", "O", "O", "O", "O", "O", "O", "O", "O", "O", "O", "O", "O", "O", "O", "O", "O", "O", "O", "O", "O", "O", "O", "In", "In", "In", "Ga", "Ga", "Ga", "Ga", "Ga", "Ga", "Ga", "Ga", "Ga", "Ga", "Ga", "Ga", "Ga", "Ga", "Ga", "Ga", "Ga", "Ga", "Ga", "Ga", "Ga", "Ga", "Ga", "Ga", "Ga"], "cell": [[5.861, 0.0, 0.0], [-2.865968, 12.101253, 0.0], [0.0, 0.0, 21.554046]], "positions": [[0.137121, 1.768936, 0.078798], [0.162022, 1.753075, 3.08299], [0.169333, 1.744121, 6.142636], [0.128055, 1.772014, 9.141007], [2.770041, 1.877699, 3.065459], [2.765655, 1.854944, 6.142636], [2.780925, 1.889903, 9.166217], [0.14935, 6.056054, 0.016718], [0.154008, 5.904502, 3.088452], [0.116933, 5.896835, 6.142636], [0.139496, 5.909491, 9.194433], [2.929956, 6.254273, 3.035887], [2.878099, 6.204418, 6.142636], [2.926734, 6.265064, 9.252081], [0.215828, 10.069979, 0.041691], [0.221981, 10.221832, 3.063036], [0.229377, 10.246309, 6.142636], [0.215604, 10.206092, 9.220334], [2.825391, 10.314214, 3.075968], [2.825699, 10.357132, 6.142636], [2.819154, 10.285674, 9.198898], [4.34494, 0.066459, 1.552025], [4.36125, 0.115093, 4.606977], [4.351295, 0.086524, 7.663983], [1.485481, 3.752206, 1.527349], [1.471084, 3.703229, 4.606977], [1.484596, 3.715749, 7.680999], [1.501661, 3.824346, 10.757644], [4.387863, 4.004185, 1.537373], [4.356092, 3.936703, 4.606977], [4.353639, 3.956804, 7.677624], [-1.266463, 8.118347, 1.370811], [-1.36106, 8.16455, 4.606977], [-1.356313, 8.175839, 7.697351], [-1.276238, 8.125917, 10.923666], [1.467564, 8.334925, 1.460517], [1.523949, 8.398024, 4.606977], [1.506212, 8.387834, 7.687829], [-1.361918, 12.016399, 1.594407], [-1.366217, 11.98616, 4.606977], [-1.36952, 11.981906, 7.678831], [-1.373895, 11.967745, 10.69411], [3.015853, 4.074201, -0.011572], [2.976685, 4.073985, 3.062059], [2.966819, 4.030869, 6.142636], [2.989071, 4.086166, 9.226282], [0.01039, 8.044043, 3.028033], [0.028214, 8.070384, 6.142636], [0.00275, 8.038238, 9.268365], [1.334566, 1.764397, 1.572735], [1.320625, 1.725889, 4.606977], [1.333935, 1.738339, 7.658175], [1.624103, 10.304509, 1.572125], [1.674407, 10.375364, 4.606977], [1.665665, 10.343286, 7.659159], [1.619716, 10.288413, 10.704989], [4.377295, 1.004246, 0.046194], [4.384385, 1.013678, 3.070123], [4.38884, 1.01292, 6.142636], [4.370134, 1.002985, 9.17923], [-1.40249, 11.069714, 3.088876], [-1.393808, 11.088333, 6.142636], [-1.410861, 11.043347, 9.18416], [0.059311, 4.953313, 1.507928], [0.030703, 4.873012, 4.606977], [0.038369, 4.872585, 7.675559], [2.988017, 7.2664, 1.47398], [2.964329, 7.228241, 4.606977], [2.962947, 7.240459, 7.683291], [2.982164, 7.271013, 10.813323], [0.139734, 1.832022, 12.274223], [0.136097, 1.854593, 15.380085], [0.139323, 1.839311, 18.479696], [2.740785, 1.928818, 12.296316], [2.745886, 1.959608, 15.380085], [2.745357, 1.952258, 18.468189], [2.789266, 1.895077, 0.05375], [0.135582, 6.068814, 12.279738], [0.1395, 6.067991, 15.380085], [0.147295, 6.070444, 18.470967], [2.924052, 6.234679, 12.32689], [2.956919, 6.281229, 15.380085], [2.953723, 6.268422, 18.458326], [2.929747, 6.222307, -0.037361], [0.209891, 10.066535, 12.255255], [0.186594, 10.015025, 15.380085], [0.192154, 10.027263, 18.478925], [2.769103, 10.221443, 12.223779], [2.810455, 10.108569, 15.380085], [2.800751, 10.138325, 18.489584], [2.786789, 10.223992, 0.072789], [4.341906, 0.043763, 10.682123], [4.323984, 0.019335, 13.832639], [4.326819, 0.004316, 16.923575], [4.338344, 0.069777, 20.083698], [1.505868, 3.876886, 13.841442], [1.513977, 3.885846, 16.923575], [1.500509, 3.851526, 20.020734], [4.39122, 3.998846, 10.761089], [4.418832, 4.054223, 13.840201], [4.414574, 4.054143, 16.923575], [4.422285, 4.042142, 20.008488], [-1.210456, 8.09433, 13.858635], [-1.205242, 8.082825, 16.923575], [-1.204155, 8.084228, 19.984131], [1.458773, 8.331956, 10.833657], [1.392536, 8.225471, 13.829453], [1.381438, 8.207431, 16.923575], [1.400696, 8.231823, 20.019717], [-1.390801, 11.973229, 13.829688], [-1.386282, 11.984936, 16.923575], [-1.37218, 11.980353, 20.023868], [3.013605, 4.094491, 12.308774], [3.024133, 4.14363, 15.380085], [3.02259, 4.122243, 18.469029], [0.008058, 8.066481, 12.350082], [-0.011925, 8.022356, 15.380085], [-0.004675, 8.036674, 18.4565], [0.016676, 8.062009, -0.060311], [1.302244, 1.776612, 10.706991], [1.315165, 1.803783, 13.828263], [1.319384, 1.822645, 16.923575], [1.293998, 1.797755, 20.052635], [1.611102, 10.219725, 13.8106], [1.597009, 10.188692, 16.923575], [1.613311, 10.245518, 20.053849], [4.358823, 0.99322, 12.262519], [4.357974, 1.011979, 15.380085], [4.355347, 1.002732, 18.486916], [-1.420103, 10.995023, 12.260546], [-1.42324, 10.978329, 15.380085], [-1.420455, 10.987751, 18.474698], [-1.409569, 11.015048, 0.044817], [0.045505, 4.976738, 10.782434], [0.06395, 5.053359, 13.832973], [0.061855, 5.051211, 16.923575], [0.064696, 5.050911, 20.013223], [3.007696, 7.277827, 13.841921], [3.004398, 7.287177, 16.923575], [3.009575, 7.270062, 19.999736]]}}, "run_times": ["r²SCAN relaxation of a strained layer in the DFT code, 2 runs (20 atoms): 34 to 73 s each on 16 vCPUs (AMD EPYC, Intel Xeon).", "r²SCAN bands and permittivity of a strained layer in the DFT code, 2 runs (20 atoms): 61 to 154 s each on 16 vCPUs (AMD EPYC, Intel Xeon).", "r²SCAN, HSE06, dielectric-dependent hybrid and spin–orbit levels of a strained layer in the DFT code, 2 runs (20 atoms): 102 to 131 s each on 16 vCPUs (Intel Xeon).", "r²SCAN relaxation of the superlattice (140 atoms): 118 s on 16 vCPUs (Intel Xeon)."]}